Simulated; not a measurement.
{"formula": "InVBr4", "space_group": "C2/m", "property": "relaxed structure and formation energy", "method": {"name": "r²SCAN+U+rVV10 (U = 1 eV on V)", "program": "dft", "known_error": "On oxides and halides with a U in our tests, it missed measured formation enthalpies by 0.03 eV per atom and volumes by 2% on average. Its competing phases and elements may have used any of our builds. Put on one zero, their energies agreed within 0.13 meV per atom in nine of ten, but about one magnetic run in fifty ended in another state."}, "notes": ["A learned potential took the relaxation's first steps, and DFT finished it. No distortion of lower symmetry was looked for, except any that an order of spins or orbitals brings, so the crystal may be unstable against one.", "The hull is built from a list of measured and predicted phases of these elements, in the same method. Most of those were relaxed by a learned potential and then loosely by DFT, which in a few left the potential's cell as it was.", "The energies of the metals with a U, and of O₂, F₂ and Cl₂, each have a shift that is fitted to measured formation enthalpies.", "A label such as Br1 counts that element's sites, in the structure's order.", "The formation energy is relative to fcc In, V's fitted energy and solid Br₂.", "Our list of phases has no other structure of this formula, so none was compared.", "r²SCAN+U+rVV10 can choose the wrong magnetic order, or give one to a crystal that really has none."], "caution": "Some of these results are doubtful; see the notes after them.", "values": {"formation_energy_eV_per_atom": -0.974, "energy_above_hull_meV_per_atom": 91, "band_gap_eV": 0.0, "states_at_fermi_level_per_eV_per_atom": 0.08, "unenhanced_sommerfeld_coefficient_mJ_per_K2_per_mol_of_atoms": 0.19, "density_g_per_cm3": 4.69, "volume_Å3_per_atom": 28.61, "magnetic_order": "ferromagnetic", "kind_of_order_is_decided_in_this_method": false, "net_moment_μB_per_formula_unit": 2.01, "dimensions_of_bonding": 2, "is_polar": false, "nearest_neighbours_Å": {"V–Br": 2.61, "In–Br": 2.92}, "neighbours": {"In": "6 Br at 2.92 Å [InBr₆ octahedron, angles 79 to 101°]", "V": "6 Br (2 at 2.61 and 4 at 2.66 Å) [VBr₆ octahedron, angles 85 to 95°]", "Br1": "2 V at 2.66 Å and 1 In at 2.92 Å", "Br2": "1 V at 2.61 Å and 2 In at 2.92 Å"}, "shortest_distances_of_other_pairs_Å": {"In–In": 3.92, "V–V": 3.92}, "lowest_mixture_of_other_formulas": [{"formula": "VBr2", "space_group": "P-3m1", "share_of_atoms": 0.5, "formation_energy_eV_per_atom": -1.209, "structure_is_from": "the Materials Project"}, {"formula": "InBr3", "space_group": "C2/m", "share_of_atoms": 0.278, "formation_energy_eV_per_atom": -1.007, "structure_is_from": "the Materials Project"}, {"formula": "In7Br9", "space_group": "Pa-3", "share_of_atoms": 0.222, "formation_energy_eV_per_atom": -0.812, "structure_is_from": "the Materials Project"}], "energy_above_that_mixture_meV_per_atom": 91}, "structure": {"cell": {"a": 12.453, "b": 3.917, "c": 7.201, "beta": 102.18}, "sites": [["In", "2a", 0, 0, 0], ["V", "2d", 0, 0.5, 0.5], ["Br", "4i", 0.1185, 0, 0.3952], ["Br", "4i", 0.3714, 0, 0.1622]], "relaxed_in": "r²SCAN+U+rVV10 (U = 1 eV on V)", "before_relaxation": {"source": "a calculated one from the Alexandria database", "space_group": "C2/m", "cell": {"a": 13.392, "b": 3.912, "c": 7.709, "beta": 104.63}, "sites": [["In", "2a", 0, 0, 0], ["V", "2d", 0, 0.5, 0.5], ["Br", "4i", 0.1077, 0, 0.4116], ["Br", "4i", 0.381, 0, 0.1873]]}}, "notes_on_the_results": {"notes": ["The states at the Fermi level are averaged over about 0.1 eV. Its bands overlap so little that this average may be what gives it most of them, so they and the Sommerfeld coefficient are only rough.", "Through its 6 Br, In shares edges with 2 In and 4 V. Through its 6 Br, V shares edges with 4 In and 2 V.", "The strongest bonds, judged by their lengths, form layers, and the shortest contact between those is Br–Br at 3.84 Å.", "The magnetic order is undecided, since the lowest states are too close to rank with confidence.", "Occupations of the d shells' natural orbitals, out of 1 for each spin, with U = 1 eV on V: V, majority 0.99, 0.95, 0.94, 0.20, 0.18 and minority 0.14, 0.13, 0.05, 0.04, 0.03.", "The electrons with a U may settle in several states, and this is the lowest that a search found in this cell.", "It has no gap, as the valence and conduction bands overlap, by at least 0.03 eV.", "The crystal comes out as a metal with its U, which suits insulators: a U favours moments, and an order of charges or orbitals that would open a gap can be missed."]}, "run_times": {"relaxation_and_ground_state": ["The learned potential PET-OMat, first guess at the structure, which DFT may not use (6 atoms): 13 s on 4 vCPUs (Intel Xeon).", "r²SCAN+U+rVV10 single point, 17 runs (6 atoms): from 6 s (36 k-points, spin-polarised, light settings) to 18 s (60 k-points, spin-polarised) on 4 vCPUs (Intel Xeon), summing to 3.5 min.", "r²SCAN+U+rVV10 single point, 8 runs (spin-polarised, light settings): from 5 s (12 atoms, 60 k-points) to 14 s (12 atoms, 64 k-points) on 16 vCPUs (Intel Xeon), summing to 77 s.", "r²SCAN+U+rVV10 search for the lowest filling of the orbitals, 2 runs (6 atoms, 16 k-points, spin-polarised, light settings): 9 to 18 s each on 4 vCPUs (Intel Xeon).", "r²SCAN+U+rVV10 relaxation, 6 runs (spin-polarised): from 16 s (6 atoms, 108 k-points, 7 steps) to 52 s (24 atoms, 160 k-points, 2 steps) on 16 vCPUs (Intel Xeon), summing to 2.7 min.", "r²SCAN+U+rVV10 single point (12 atoms, 60 k-points, spin-polarised, light settings): 35 s on 16 vCPUs (Intel Xeon).", "r²SCAN+U+rVV10 single point with band energies, 4 runs (6 atoms, 640 k-points, spin-polarised): from 10 s (bands at 11 k-points) to 62 s (bands at 424 k-points) on 16 vCPUs (Intel Xeon), summing to 1.7 min.", "Together these used 1.9 vCPU-hours."]}}